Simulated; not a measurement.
{"formula": "FeCl2", "space_group": "C2/m", "property": "orbital make-up of the electronic states", "method": {"name": "r²SCAN+U+rVV10 (U = 2.5 eV on Fe), with Löwdin's projections of the states", "program": "our DFT code", "known_error": "In our tests on eleven compounds of Cr to Ni, VASP's U, which acts on other orbitals than our DFT code's, gave the d states 1 to 9 points more of the valence edge, in one made the lowest empty state another band's, and moved the d states' centre up by up to 0.4 eV and the anion's p down by up to 0.6 in the five where those were compared, while another choice of orbitals often changes a share by 10 to 60% of itself."}, "notes": ["Our DFT code projects the states on free atoms' orbitals, made orthogonal by Löwdin's method, and our own script averages over energy, so counts and shares are approximate.", "A shell's centre is the mean energy of the middle 80% of its filled states, over all its element's atoms, and its marks are the means around their 10% and 90% points. Its count includes its share of the bonds, so a formally empty shell has one too.", "Energies are from the valence-band top, and states are counted down to −12 eV, or −17 for Cl 3p. A shell may have gaps between its marks, so its centre is a mean and needn't be a level. Weight in a distant band can pull a mark far out, and the centre too.", "The U lowers the filled states of the shell that it acts on and raises the empty ones, so these figures depend on its size.", "The shares of the highest filled and the lowest empty state are means over any states that are degenerate with them. Those within 0.3 eV can differ, since a flatter band nearby can outweigh that state.", "The rest of the states lies in shells that aren't named, such as most elements' outer s, or in no orbital, as between the atoms. Most metals' empty p shells aren't projected on, so their neighbours' counts and shares take in part of that weight.", "The remaining notes are on the crystal's structure and ground state.", "In our tests on five chlorides and bromides, the gap in r²SCAN with a U was up to 1.5 eV too narrow.", "r²SCAN+U+rVV10 can choose the wrong magnetic order, or give one to a crystal that really has none.", "With a U, an order of the d orbitals can distort a crystal far more than it really does."], "caution": "The crystal's structure or ground state is in some doubt; see the notes after the results.", "structure": {"cell": {"a": 6.283, "b": 3.543, "c": 5.809, "beta": 90.01}, "sites": [["Fe", "2a", 0, 0, 0], ["Cl", "4i", 0.3343, 0, 0.7622]], "relaxed_in": "r²SCAN+U+rVV10 (U = 2.5 eV on Fe)", "starting_structure": "a calculated one from the Materials Project"}, "values": {"filled_shells": {"Fe 3d": {"electrons_per_atom": 6.2, "centre_eV": -3.52, "lower_mark_eV": -5.4, "upper_mark_eV": -0.3}, "Cl 3p": {"electrons_per_atom": 5.6, "centre_eV": -2.85, "lower_mark_eV": -4.8, "upper_mark_eV": -1.1}}, "shares_within_0.3_eV_of_the_valence_band_top_percent": {"Fe 3d": 88, "Cl 3p": 11, "the rest": 1}, "shares_within_0.3_eV_of_the_conduction_band_bottom_percent": {"Fe 3d": 93, "Cl 3p": 2, "the rest": 5}, "shares_of_the_highest_filled_state_percent": {"Fe 3d": 84, "Cl 3p": 15, "the rest": 1}, "shares_of_the_lowest_empty_state_percent": {"Fe 3d": 92, "Cl 3p": 1, "the rest": 7}}, "ground_state": {"method": "r²SCAN+U+rVV10", "program": "our DFT code", "energy_above_hull_meV_per_atom": 0, "magnetic_order": "antiferromagnetic"}, "notes_on_the_results": {"notes": ["The remaining notes are on the crystal's structure and ground state.", "The crystal's relaxation began in space group P-3m1 with 3 atoms in the primitive cell, and didn't keep that symmetry.", "Learned potentials relaxed some other structures of this formula and put them higher, and DFT didn't calculate them, so one may still be lower.", "The electrons with a U may settle in several states, and this is the lowest that a search found in this cell."]}, "run_times": {"this_property": ["Our DFT code, r²SCAN+U+rVV10 single point with density of states (6 atoms, 192 k-points, 1,620-point k-mesh for the density of states, spin-polarised): 19 s on 16 vCPUs (AMD EPYC)."]}}